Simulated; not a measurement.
{"material": "amorphous Si₅₅Sr₂₃P₂₂ oxide", "family": "silicate glasses and oxynitrides", "design": {"base": "Si", "second": "Sr", "second_percent": 23, "third": "P", "third_percent": 22, "fourth": null, "fourth_percent": 0, "nitrogen": 0}, "nominal_atomic_percent": {"O": 65.28, "P": 7.64, "Si": 19.1, "Sr": 7.99}, "method": "The learned potential PET-MAD-S 1.6 cooled 6 melts of about 102 atoms (starting temperature 3400 to 4200 K) at 76 to 92 K/ps, with its pressure corrected to DFT's, to 45% of their starting temperature, and then to 300 K in a few ps. r²SCAN+rVV10 then relaxed each glass's atoms and volume at 0 K. Springs kept the hot anions from pairing. So fast a quench leaves more disorder than a real glass has, and the composition may really crystallise or unmix. VASP then calculated the cells in r²SCAN+rVV10 at one k-point, without spin. A cell counts as relaxed if no force is over 0.15 eV/Å. A learned potential proposes how the ions follow a strain or a field, and directions in which it slides are pinned. That can leave one cell's modulus a fifth too high. The moduli are Voigt's averages, an upper bound. Neighbours are counted within 1.32 times the cation's usual distance to its three nearest anions, and their means are over the cations. The mean bond length averages each kind of bond's median. The formation energy is from the elements' crystals and molecules, whose runs had their own cutoff and k-meshes, with no correction. The electrons' responses are plain r²SCAN's. The spectrum is of independent electrons on a finer mesh, with the empty bands raised by HSE06's shift. Tauc's line is fitted where α is 30,000 to 200,000 per cm, and no gap is given where it ends well below the cells' lowest transitions. The index is at 633 nm, from ε∞ in a finite field, with that spectrum's dispersion.", "check_against_measurements": {"summary": "Against measurements on dense films and bulk glasses of oxides and oxynitrides, this method's mean error, and its root-mean-square error in a change, were: density 1% low and 5% (45 cases); Young's modulus 18% low and 21% (29 cases); index 1% high and 3% (34 cases); dielectric constant κ 3% low and 37% (76 cases); Tauc gap 13% low and 23% (31 cases, and 1 with no value). Over amorphous materials of all sorts, they were 1% high and 2% for 50 bond lengths, and 1% high and 13% for 53 coordination numbers. No formation energy or thermal conductivity was compared.", "properties": {"density": {"bar": "met", "least_change_taken_as_resolved": "12%"}, "Young's modulus": {"bar": "missed, with an error in a change of 21% (23% among films), against a bar of 11% and 64% for predicting no change", "least_change_taken_as_resolved": "26%"}, "refractive index": {"bar": "missed, with an error in a change of 4.1% among films, against a bar of 3.5% and 19% for predicting no change", "least_change_taken_as_resolved": "7%"}, "dielectric constant κ": {"bar": "missed, with an error in a change of 37% (45% among films), against a bar of 15% and 90% for predicting no change", "least_change_taken_as_resolved": "57%"}, "Tauc gap": {"bar": "missed, with an error in a change of 23%, against a bar of 9% and 39% for predicting no change", "least_change_taken_as_resolved": "26%"}, "mean bond length": {"bar": "missed, with an error in a change of 2.7% among films, against a bar of 2% and 22% for predicting no change", "least_change_taken_as_resolved": "4%"}, "mean coordination number": {"bar": "missed, with an error in a change of 13% (15% among films), against a bar of 10% and 69% for predicting no change", "least_change_taken_as_resolved": "17%"}}}, "density_g_per_cm3": {"mean": 2.91, "standard_error": 0.047, "cells": 6}, "youngs_modulus_gpa": {"mean": 60.05, "standard_error": 2.873, "cells": 6}, "refractive_index": {"mean": 1.547, "standard_error": 0.008, "cells": 4}, "static_dielectric_constant": {"mean": 5.896, "standard_error": 0.118, "cells": 4}, "tauc_gap_ev": {"mean": 6.9, "standard_error": 0.056, "cells": 4}, "mean_coordination": {"mean": 4.646, "standard_error": 0.07, "cells": 6}, "mean_bond_length_angstrom": {"mean": 1.926, "standard_error": 0.017, "cells": 6}, "formation_energy_ev_per_atom": {"mean": -2.932, "standard_error": 0.007, "cells": 6}, "reuss_lower_bound_on_youngs_modulus_gpa": 53.942, "neighbours": {"O": {"P": {"number": 0.462, "median_distance_angstrom": 1.535}, "Si": {"number": 1.191, "median_distance_angstrom": 1.629}, "Sr": {"number": 0.822, "median_distance_angstrom": 2.577}}, "P": {"O": {"number": 4.0, "median_distance_angstrom": 1.535}}, "Si": {"O": {"number": 4.051, "median_distance_angstrom": 1.629}}, "Sr": {"O": {"number": 6.673, "median_distance_angstrom": 2.577}}}, "spectrum": {"note": "Near and below the gap it includes the defect states that so fast a quench leaves.", "photon_energy_ev": [5.9, 6.4, 6.9, 7.4, 7.9, 8.4, 8.9, 9.4, 9.9], "epsilon_2": [0.003, 0.015, 0.044, 0.098, 0.197, 0.372, 0.645, 1.007, 1.431]}, "notes_on_the_results": {"remarks": ["HSE06's highest filled and lowest empty levels at Γ, which may be a defect's, lie 5.52, 6.07, 5.85, 5.50 eV apart in the cells. It puts the six levels on each side of the gap 1.12 eV further apart, on average, than r²SCAN does.", "Tauc's line is fitted to the cells' mean r²SCAN spectrum of independent electrons, raised by that much, where α is 30,000 to 200,000 cm⁻¹. α first reaches 10,000 cm⁻¹ at 6.95 eV and 100,000 cm⁻¹ at 8.50 eV.", "The cells' own indices are 1.527, 1.563, 1.543, 1.555, and those cells' mean density is 2.901 g/cm³."]}, "run_times": ["melt and quench on the learned potential PET-MAD-S 1.6 (with VASP's single points, to correct its pressure), 6 runs (99 to 104 atoms): 5,033 to 8,420 s each on 4 vCPUs (AMD EPYC).", "r²SCAN+rVV10 relaxation in VASP, 6 runs (99 to 104 atoms): 339 to 1,583 s each on 16 vCPUs (AMD EPYC).", "r²SCAN response to a field in VASP, 4 runs (101 to 104 atoms): 1,053 to 2,381 s each on 16 vCPUs (AMD EPYC).", "r²SCAN response to a field in VASP (again, by damped steps, as the Born charges had missed their sum rule) (101 atoms): 1,800 s on 16 vCPUs (AMD EPYC).", "r²SCAN+rVV10 force constants in VASP, 4 runs (101 to 104 atoms): 532 to 828 s each on 16 vCPUs (AMD EPYC, Intel Xeon).", "r²SCAN+rVV10 elastic constants in VASP, 6 runs (99 to 104 atoms): 692 to 3,569 s each on 16 vCPUs (AMD EPYC).", "HSE06 levels in VASP, 4 runs (101 to 104 atoms): 144 to 284 s each on 16 vCPUs (AMD EPYC).", "r²SCAN optical spectrum in VASP, 4 runs (101 to 104 atoms): 669 to 1,209 s each on 16 vCPUs (AMD EPYC)."]}